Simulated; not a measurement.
{"formula": "Zr(NH2)2F2", "space_group": "C2/m", "property": "spin–orbit splittings at the band edges", "method": {"name": "r²SCAN with spin–orbit coupling", "program": "dft", "known_error": "In our tests on 11 semiconductors with no atom heavier than tellurium, r²SCAN's split-off energies were typically 5% under the measured ones (in Carrier and Wei, arXiv:cond-mat/0403409), while its gaps are usually too narrow, and its spin splittings have had only one test against measurement (Sakano et al., arXiv:1205.3005)."}, "notes": ["The bands, and so the gap, were made self-consistent with spin–orbit coupling, with no atom moved.", "The crystal has an inversion, which with time reversal keeps every level twofold, so no band's spins are split.", "Coordinates of k are in the reciprocal axes of the conventional cell.", "The remaining notes are on the crystal's structure and ground state.", "The gap in r²SCAN+rVV10 is typically 20 to 30% too narrow, by our tests."], "values": {"r²SCAN_gap_without_the_coupling_eV": 3.26, "r²SCAN_gap_with_the_coupling_eV": 3.27, "valence_top_at": "Γ", "conduction_bottom_at": "zone-boundary point k = (1, 0, 0)", "valence_spin_splitting_meV": 0, "valence_spin_splitting_coefficient_α_eV_Å": 0, "conduction_spin_splitting_meV": 0, "conduction_spin_splitting_coefficient_α_eV_Å": 0}, "structure": {"cell": {"a": 10.887, "b": 3.421, "c": 5.092, "beta": 110.23}, "sites": [["Zr", "2a", 0, 0, 0], ["N", "4i", 0.3843, 0, 0.747], ["H", "4i", 0.2898, 0, 0.7434], ["H", "4i", 0.3808, 0, 0.5444], ["F", "4i", 0.1159, 0, 0.7747]], "relaxed_in": "r²SCAN+rVV10", "starting_structure": "a calculated one from the Open Quantum Materials Database"}, "ground_state": {"method": "r²SCAN+rVV10", "program": "dft", "energy_above_hull_meV_per_atom": 54, "magnetic_order": "none"}, "notes_on_the_results": {"notes": ["Without the coupling, neither edge is a threefold level that lies clear of the other bands, so no split-off energy is given."]}, "run_times": {"this_property": ["r²SCAN single point, 2 runs (9 atoms): 7 s (120 k-points) and 12 s (432 k-points) on 4 vCPUs (Intel Xeon).", "r²SCAN single point with band energies, 2 runs (9 atoms, 120 k-points): 6 s (bands at 28 k-points) and 10 s (bands at 164 k-points) on 4 vCPUs (Intel Xeon).", "r²SCAN+SOC single point with band energies (9 atoms, 120 k-points, with a search for the band edges over many further k-points): 22 s on 16 vCPUs (Intel Xeon).", "Together these used 8.2 vCPU-minutes."]}}